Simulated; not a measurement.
{"formula": "ThWO4(TeO3)", "space_group": "P2_1/c", "property": "lattice thermal conductivity", "of": {"temperature_K": 300}, "method": {"name": "the phonons' Boltzmann equation with three-phonon, four-phonon and isotope scattering, and wave-like tunnelling between branches, on forces from r²SCAN", "program": "The DFT code, phono3py 4.13 and FourPhonon 1.3, with our own scripts for the force constants", "known_error": "In our test of r²SCAN near 300 K on 44 crystals that are bonded in three dimensions, it lay typically 13% above single crystals' measured values and 50% above polycrystals', and one in ten was off by a factor of 2."}, "notes": ["The conductivity is a mean over directions, for the perfect lattice as it is at 0 K, whether or not that survives to this temperature.", "The force constants were fitted to the forces in 70 randomly displaced supercells, with Born charges found by perturbation theory with r²SCAN.", "The strongest bonds set the cubic forces' share, which says little of a loosely held atom.", "The carriers' medians are weighted by the heat that each mode carries, and that of the free path needn't be the product of the other two. These medians follow whichever modes still carry the heat, so more scattering can raise them.", "Branches are counted from the lowest at each wavevector.", "The phonons' mesh has 135 wavevectors, and a listed mode's share of the heat is that of all its equivalent wavevectors together. The modes nearest Γ also stand for the longer waves that the mesh misses, so their shares, and those of the lowest frequencies, depend on the mesh.", "Tunnelling between branches is in the conductivity, and is left out of the shares of the heat and of the medians.", "Wavevectors q are in the reciprocal axes of the conventional cell.", "The vibrations are calculated without spin–orbit coupling, which can shift them with such heavy atoms.", "The remaining notes are on the crystal's structure and ground state.", "In a wide-gap oxide of Ti, V, Nb, Ta, Mo or W, the gap in r²SCAN is typically 0 to 15% below the measured edge of absorption, by our tests."], "caution": "Some of these results are doubtful; see the notes after them.", "values": {"conductivity_W_per_m_K": 1.9, "conductivity_by_axis_W_per_m_K": {"a": 2.6, "b": 1.6, "c": 1.4}, "isotopically_pure_conductivity_W_per_m_K": 1.9, "conductivity_in_100_nm_grains_W_per_m_K": 1.6, "conductivity_by_axis_within_one_100_nm_grain_W_per_m_K": {"a": 2.4, "b": 1.3, "c": 1.1}, "frequency_below_which_heat_is_carried_in_100_nm_grains_cm-1": {"50%": 71, "90%": 367}, "percent_of_heat_by_the_lowest_three_branches_in_100_nm_grains": 31, "lattice_thermal_diffusivity_mm2_per_s": 0.8, "isochoric_heat_capacity_MJ_per_m3_K": 2.32, "heat_carriers": {"median_free_path_nm": 6.2, "median_speed_km_per_s": 1.8, "median_lifetime_ps": 4.4, "percent_of_heat_capacity_that_carries_half_the_heat": 1.8}, "frequency_below_which_heat_is_carried_cm-1": {"50%": 56, "90%": 347}, "percent_of_heat_by_frequency_cm-1": {"0 to 50": 46, "50 to 100": 23, "100 to 150": 6, "150 to 200": 5, "200 to 250": 4, "250 to 300": 4, "300 to 350": 3, "350 to 400": 2, "400 to 450": 1, "450 to 500": 1, "over 500": 5}, "percent_of_heat_by_branch": {"1": 18, "2": 14, "3": 8, "4": 6, "5": 5, "6": 2, "7 to 120": 48}, "modes_that_carry_the_most_heat": [{"branch": 2, "at": "q = (0, 1/5, 1/3)", "equivalent_wavevectors": 4, "frequency_cm-1": 25, "speed_km_per_s": 2.3, "lifetime_ps": 26, "percent_of_heat": 3.4}, {"branch": 1, "at": "q = (0, 0, 1/3)", "equivalent_wavevectors": 2, "frequency_cm-1": 15, "speed_km_per_s": 2.1, "lifetime_ps": 51, "percent_of_heat": 3.0}, {"branch": 1, "at": "q = (0, 1/5, 0)", "equivalent_wavevectors": 2, "frequency_cm-1": 20, "speed_km_per_s": 2.5, "lifetime_ps": 32, "percent_of_heat": 2.8}, {"branch": 1, "at": "q = (1/9, 0, 0)", "equivalent_wavevectors": 2, "frequency_cm-1": 19, "speed_km_per_s": 2.1, "lifetime_ps": 36, "percent_of_heat": 2.7}, {"branch": 3, "at": "q = (0, 1/5, 0)", "equivalent_wavevectors": 2, "frequency_cm-1": 32, "speed_km_per_s": 3.6, "lifetime_ps": 13, "percent_of_heat": 2.4}, {"branch": 1, "at": "q = (0, 1/5, 1/3)", "equivalent_wavevectors": 4, "frequency_cm-1": 21, "speed_km_per_s": 2.0, "lifetime_ps": 24, "percent_of_heat": 2.3}, {"branch": 2, "at": "q = (0, 1/5, 0)", "equivalent_wavevectors": 2, "frequency_cm-1": 21, "speed_km_per_s": 2.6, "lifetime_ps": 22, "percent_of_heat": 2.1}, {"branch": 3, "at": "q = (1/9, 0, 0)", "equivalent_wavevectors": 2, "frequency_cm-1": 38, "speed_km_per_s": 3.8, "lifetime_ps": 7.7, "percent_of_heat": 1.9}], "heat_capacity_weighted_anharmonic_linewidth_percent_of_frequency": 2.9, "cubic_forces_at_classical_thermal_displacements_percent_of_harmonic": 13, "four_phonon_percent_of_heat_carrying_phonons_scattering": 9, "tunnelling_percent_of_conductivity": 24}, "structure": {"cell": {"a": 4.129, "b": 8.567, "c": 15.392, "beta": 92.88}, "sites": [["Th", "4e", 0.0037, 0.1373, 0.2752], ["W", "4e", 0.1046, 0.151, 0.5548], ["Te", "4e", 0.4167, 0.575, 0.6074], ["O", "4e", 0.003, 0.0868, 0.4357], ["O", "4e", 0.0078, 0.096, 0.848], ["O", "4e", 0.0281, 0.1477, 0.0405], ["O", "4e", 0.0374, 0.1366, 0.6758], ["O", "4e", 0.4726, 0.6458, 0.9449], ["O", "4e", 0.4909, 0.7333, 0.1688], ["O", "4e", 0.4934, 0.0699, 0.1991]], "relaxed_in": "r²SCAN", "starting_structure": "a measured one from the Crystallography Open Database"}, "ground_state": {"method": "r²SCAN", "program": "dft", "energy_above_hull_meV_per_atom": 0, "magnetic_order": "none"}, "notes_on_the_results": {"notes": ["The conductivity would be 9% higher without four-phonon scattering, and unchanged in the relaxation-time approximation.", "Our own correction for the longest sound waves, which phono3py's mesh samples poorly, gives 10% of the conductivity.", "The grains' walls are taken to scatter every phonon. The conductivity in grains includes 0.44 W/(m K) of tunnelling, which was calculated again with the walls' scattering added to the modes' widths. The values by axis within one grain include tunnelling.", "Tunnelling isn't calculated again for the mean values without four-phonon scattering and with one isotope of each element, but is held at 0.44 W/(m K).", "By the fitted force constants, the lowest optical mode at Γ is 36 cm⁻¹, moving the atoms mostly along a, with 53% of its kinetic energy on Th, 34% on Te and 11% on O; and the lowest mode of the waves that double the cell, at q = (0, 0, 1/2), is 22 cm⁻¹, moving the atoms mostly along a, with 39% of its kinetic energy on Th, 23% on W, 23% on Te and 16% on O. Under 40 cm⁻¹ the fit can be off by tens of cm⁻¹, and can hide a weak instability. A mode can be low because its atoms are heavy, so these shares needn't show which atom is held most loosely.", "A separate calculation of its harmonic spectrum, by frozen waves, found no imaginary mode at its own wavevectors."]}, "run_times": {"this_property": ["Drawing of randomly displaced supercells: 5 s on 4 vCPUs (Intel Xeon).", "r²SCAN single point, 74 runs: from 9 s (160 atoms, 1 k-point) to 79 s (120 atoms, 2×2×2 k-mesh) on 16 vCPUs, summing to 38 min.", "r²SCAN DFPT permittivity and Born charges with their ground state (40 atoms, 16 k-points, further k-points of its own for the field's response): 80 s on 16 vCPUs (Intel Xeon).", "phono3py and FourPhonon, phonon Boltzmann transport with three-phonon scattering and randomly sampled four-phonon processes, after a fit of force constants to given forces (40 atoms, 135 three-phonon q-points): 16 min on 16 vCPUs (Intel Xeon).", "Together these used 15 vCPU-hours."]}}